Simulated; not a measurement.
{"molecule": "RuBr2(CO)4", "what": "The cross section and rate for the ionisation of dibromotetracarbonylruthenium by electrons, with its polarisability, in the gas", "formula": "C4Br2O4Ru", "ligands": {"CO": "carbonyl"}, "about": "Each species is calculated as one molecule in vacuum, in its lowest form found. Molecules are chosen to fill series, and some have never been made.", "series": ["The ions of MBr2(CO)4, in the gas", "The ions of Ru(CO)4X2, in the gas", "The ions of RuBrₙ(CO)4, in the gas", "The ions of RuBr2(CO)ₙ, in the gas"], "method": {"structure": "The lowest form found of the neutral, a singlet, from starts that the learned potential OrbMol-v2 proposed. It was relaxed in ωB97X-D3(BJ), in PySCF.", "cross_section": "The binary-encounter-Bethe (BEB) model of Kim and Rudd (Phys. Rev. A 50, 3954), a formula with no fitted constant, on the binding and kinetic energies of Hartree–Fock orbitals from PySCF 2.15.1. Those are in def2-TZVP. The level with the largest share (52%) of the orbital that ωB97X-D3(BJ)'s ion lacks is moved to ωB97M-V's vertical ionisation energy, as is any that lies above that, and the others keep Hartree–Fock's energies, which are often too deep. The rates depend strongly on those levels, so they're rougher than the peak. It's the total over all the ions that a collision gives, but leaves out excitation followed by autoionisation. Orbitals of like energies are listed together. Atoms beyond Ne have that basis uncontracted, and SBKJC core potentials, after Huo and Kim (Chem. Phys. Lett. 319, 576). Ionisation from those cores is left out.", "on_G₀W₀'s_levels": "The same sum, on ωB97X-D3(BJ)'s orbitals in that basis, with their binding energies from PySCF's G₀W₀ (density-fitted, by analytic continuation), and with no level moved. Each estimates a band of the photoelectron spectrum, without spin–orbit coupling, though beyond about 20 eV a real band often breaks up into satellites. Levels that DFT puts deeper than 40 eV only keep DFT's energies, and are marked so. A level's make-up is Löwdin's, in the free atoms' orbitals.", "dipole_and_polarisability": "ωB97M-V without its VV10 term, in PySCF, with all electrons in x2c-TZVPPall and diffuse functions. The polarisability is the electronic part alone, from the dipole in small static fields."}, "checks_against_measurements": ["On 1 measured peak cross section of a transition metal's compound, BEB on Hartree–Fock's levels is off by 0.30 Å² (2.0%), but that is too few to judge. BEB on G₀W₀'s levels is off by 9.7%.", "The rates, and the cross sections away from the peak, aren't checked.", "On 23 measured first photoelectron bands of transition metals' compounds (mostly closed shells), G₀W₀ is off by a mean of 0.25 eV (2.6%) and at most 0.7 eV, which passes the limit of 5% that was set beforehand. Their deeper levels aren't checked.", "On 16 measured polarisabilities (of hydrides, halides, three metallocenes and OsO4), ωB97M-V is off by a mean of 0.31 Å³ (3.6%), which passes the limit of 6% that was set beforehand, as do its trends. It had no case like this one, so this counts as unchecked."], "vertical_ionisation_energy_eV": {"ωB97M-V": 9.19, "PBE0-D3(BJ)": 9.02, "r²SCAN-D4": 8.91, "B2GP-PLYP-D3(BJ)": 9.24}, "Hartree–Fock_orbitals_[binding_eV,kinetic_eV,electrons]": [[10.0, 19.6, 2], [10.2, 26.0, 2, "moved to the ionisation energy"], [10.3, 22.5, 4], [11.8, 23.3, 4], [13.7, 61.6, 2], [14.2, 59.6, 4], [18.0, 51.2, 2], [18.8, 54.0, 10], [19.5, 51.0, 10], [20.4, 50.3, 2], [23.4, 70.5, 6], [23.7, 63.5, 2], [26.7, 13.8, 4], [42.8, 78.4, 8], [62.9, 59.8, 6], [90.3, 37.3, 2], [311.3, 436.1, 8], [563.7, 794.4, 8]], "BEB_cross_section_Å²": {"10 eV": 0.153, "12 eV": 1.43, "15 eV": 3.99, "20 eV": 7.83, "30 eV": 14.5, "50 eV": 20.3, "70 eV": 21.8, "100 eV": 21.5, "200 eV": 17.6, "500 eV": 10.7, "1000 eV": 6.55}, "its_peak": {"eV": 80, "Å²": 21.9}, "BEB_rate_coefficient_for_Maxwellian_electrons_m³_per_s": {"kT = 2 eV": {"value": 7e-16, "with_the_methods'_highest_and_lowest_ionisation_energies": [6.9e-16, 7.5e-16]}, "kT = 3 eV": {"value": 5.2e-15, "with_the_methods'_highest_and_lowest_ionisation_energies": [5.1e-15, 5.4e-15]}, "kT = 5 eV": {"value": 3.1e-14, "with_the_methods'_highest_and_lowest_ionisation_energies": [3e-14, 3.1e-14]}, "kT = 10 eV": {"value": 1.5e-13, "with_the_methods'_highest_and_lowest_ionisation_energies": [1.5e-13, 1.5e-13]}}, "on_G₀W₀'s_levels": {"G₀W₀_levels_[binding_eV,kinetic_eV,electrons,make-up]": [[9.3, 30.1, 2, "82% Br 4p"], [9.4, 20.1, 2, "97% Br 4p"], [9.4, 25.4, 2, "89% Br 4p"], [9.6, 24.4, 2, "89% Br 4p"], [11.1, 27.0, 4, "72% Br 4p"], [11.4, 59.6, 2, "68% Ru 4d"], [11.7, 58.2, 2, "69% Ru 4d"], [11.8, 51.5, 2, "63% Ru 4d, 21% Br 4p"], [15.7, 52.0, 2, "36% C 2s, 28% C 2p"], [17.1, 55.0, 14, "57% O 2p, 27% C 2p"], [17.5, 50.9, 6, "55% O 2p, 34% C 2p"], [17.8, 57.5, 2, "39% O 2p"], [20.2, 69.5, 6, "49% O 2p, 21% C 2s"], [20.4, 60.1, 2, "33% O 2p, 27% C 2s"], [22.8, 14.0, 4, "90% Br 4s"], [36.4, 79.6, 8, "57% O 2s"], [55.6, 60.2, 6, "98% Ru 4p", "DFT's"], [79.0, 37.5, 2, "93% Ru 4s", "DFT's"], [284.6, 435.3, 8, "99% C 1s", "DFT's"], [526.7, 793.7, 8, "100% O 1s", "DFT's"]], "BEB_cross_section_Å²": {"10 eV": 0.386, "12 eV": 2.09, "15 eV": 5.25, "20 eV": 10.1, "30 eV": 17.9, "50 eV": 24.2, "70 eV": 25.7, "100 eV": 25.2, "200 eV": 20.3, "500 eV": 12.2, "1000 eV": 7.46}, "its_peak": {"eV": 76, "Å²": 25.7}, "BEB_rate_coefficient_for_Maxwellian_electrons_m³_per_s": {"kT = 2 eV": 9.8e-16, "kT = 3 eV": 6.9e-15, "kT = 5 eV": 4e-14, "kT = 10 eV": 1.9e-13}, "agreement": "Its first level, at 9.31 eV, is within 1% of ωB97M-V's vertical ionisation energy without its spin–orbit shift. Its peak is 18% above that on Hartree–Fock's levels, and its rate at kT = 3 eV is 34% above theirs."}, "in_ωB97M-V": {"dipole_moment_D": 5.21, "mean_polarisability_Å³": 20.4}, "atoms_in_ωB97X-D3(BJ)_Å": "Ru 0.000 0.000 0.000; Br -2.092 1.047 -0.926; Br -0.651 -2.270 -0.868; C 0.426 1.763 0.624; O 0.661 2.808 0.983; C 1.570 -0.871 0.676; O 2.487 -1.401 1.068; C 0.755 0.292 -1.803; O 1.131 0.432 -2.852; C -1.112 -0.453 1.570; O -1.793 -0.734 2.418", "run_times": ["ωB97X-D3(BJ) relaxations of a neutral species, with its vibrations, and its single points in four functionals and with spin–orbit coupling, and its ions at that structure, its Hartree–Fock orbitals and its dipole in small fields, in PySCF (11 atoms): 3,342 s on 16 vCPUs (Intel Xeon).", "ωB97X-D3(BJ) single points of a neutral and its cation, with the neutral's Hartree–Fock orbitals and G0W0 levels, in PySCF (11 atoms): 487 s on 16 vCPUs (AMD EPYC)."]}